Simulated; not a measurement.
{"series": "Guests put into the same voids of amorphous Ru₃₇Ta₃₇N₂₆, in which only the guest changes", "guest": "Mg", "host": "amorphous Ru₃₇Ta₃₇N₂₆", "what": "One extra Mg atom, put in turn into each cell's roomiest void and the roomiest that lies 4.5 Å or more from that, and the lowest way that was found out of the place in which it comes to rest. That can be the site of a host atom, which it has pushed away. These are single hops, often uphill or with neighbours moving too, and not a path across the film.", "method": "Plane-wave PAW DFT in our DFT code, in neutral cells at the host's own lattice, with a Gaussian smearing of 0.1 eV and no vibrational terms. r²SCAN relaxed the atoms to about 0.025 eV/Å, and ran climbing-image elastic bands to 0.06, at the one k-point (¼, ¼, ¼) and without the program's default test that a top has only one unstable direction. Its energies are single points with a search for lower electronic states, on a shifted 2×2×2 mesh, with a smooth cutoff centred on 510 eV, and are extrapolated to no smearing. PBEsol and RPBE have the same structures, scaled to the host's volume in that functional, with no relaxation or search of their own, so a very low barrier can come out negative. They start from r²SCAN's state, or for a foreign guest from V to Ni afresh, with a moment on it.", "search": "The learned potential PET-MAD-S 1.6 let the guest fall, up to six times, to any lower state that it found within 2 Å or behind a barrier under 0.3 eV. It then pulled it in up to 16 directions until it rested in a well 2 Å or more away, and relaxed up to six of those paths. r²SCAN ran up to four of the lowest. From r²SCAN's start, another learned potential then made bands to up to 32 points around the guest, and r²SCAN ran up to three of the lowest. Where r²SCAN met a lower start, both searches proposed again from there, for up to six rounds in all. r²SCAN's lowest band from the last start that moves the guest 1.8 Å or more is given, with any that ends in a well preferred.", "definitions": "The solution energy is the cell's with the guest, less the host's and that of an atom of the guest's element. Where the host relaxed to a lower state once the guest was taken out, that state is the reference (host_settled_by_eV). The barrier is the path's top over its start, and the top over the element is the sum of those two. Any settling of the glass along the path counts in its top and end. Where the guest's resting place includes the chief moves of a still lower state, which the same cell reached once a guest was taken out in another run, that one is the reference (host_settled_in_another_run_by_eV). An element's reference is its crystal, relaxed in each functional: hexagonal close-packed Mg. A rate is (kT/h) exp(−barrier/kT), with that prefactor assumed, for a guest that is already at the start. It ignores the hop back, and so is no rate of diffusion. Neighbours lie within 0.45 Å of the sum of the two covalent radii. Charges and volumes are Bader's, and are null where the program warned of unstable basins at or beside the guest, and for Be, whose charges proved erratic. Moments are Hirshfeld's, and in a host that is otherwise no magnet a small one on the cell alone may be an artefact. atoms_near lists those within 3.6 Å of the guest, by their x, y and z from it in Å. band is at the one k-point, and gives each image's distance of the guest from its start in Å, and its energy in eV. Of the other bands, an unfinished one was usually stopped as too high, so its top is no saddle, and one to no well ends under 0.05 eV below its top. band's_warnings are the program's own codes. estimated_change_at_a_relaxed_volume_eV comes from the pressures and the bulk modulus, and isn't included in any value.", "lab_check": "This missed its check. It rests on three loose measurements of Cu's activation energy, with a mark of 25% on average. The last probably includes the energy of solution, and our mean top over the element is 58% under it. We found no value that we could use for amorphous Ta–N, Ta–Si–N, Ti–Si–N, W–N or a carbide. In 32 scored cases in metallic glasses the same barrier was on average 53% off, and too low in all. So these single hops' barriers and rates shouldn't be taken for those of long-range diffusion. No solution energy was checked.", "known_errors": "Sites differ, so in nitrides and carbides a case's mean solution energy has a standard error of about 0.24 eV (34% of its typical size), and its mean barrier one of 0.23 eV (18%). In other hosts those are 0.16 eV (26%) and 0.18 eV (16%). A missed path leaves a barrier too high, and a missed site leaves a solution energy too high and usually its barrier too low. A settling of the glass that no run exposed counts as binding, and leaves a solution energy too low. The later rounds of the search lowered the first round's top by over 0.1 eV in 161 of 791 voids. In 5% of hops the motion across the top is chiefly the host's, so the barrier of the guest's own step may differ. In 15 cases, a search twice as hard from another seed moved 90 solution energies by a mean of 0.24 eV (31% of their mean size): 22 down and 14 up by over 0.1 eV, and at worst by 2.0. It moved 88 barriers by a mean of 0.29 eV (22% of their mean size): 22 down and 24 up by over 0.1 eV, and at worst by 2.5. It moved those 15 cases' mean barriers by a mean of 0.16 eV (12% of their mean size). Going from the one k-point to the mesh moved 1309 barriers of voids and vacancies by a mean of 0.05 eV (5% of their mean size), and a 3×3×3 mesh then moved 16 voids' barriers by a mean of 0.02 eV (1% of their mean size). VASP's r²SCAN, on the same structures, differed from 23 barriers by a mean of 0.005 eV (0.5% of their mean size). The test of a top's order left 13 voids' barriers unchanged, 12 of them in metallic glasses. Three more, in trial cells of nitrides, gave no comparison, as the repeat found a lower start. No larger cell was tried.", "the_host": {"cells": "3 periodic cells with no surface, chosen from four or five for a low energy and no strong Bragg peak, though so small a cell can be partly ordered or demixed. Learned potentials quenched them from the melt (NEP89, under 1 GPa, at about 40 and 100 K/ps), with springs to keep hot anions from pairing. The learned PET-MAD-S 1.6 annealed each briefly and kept whichever of 540 or more local disturbances, swaps of unlike atoms among them, lowered it, and r²SCAN relaxed it to about zero stress. Such a glass can still settle further, and a deposited film can be more porous, less pure or crystalline.", "atoms_in_a_cell": {"N": 28, "Ru": 40, "Ta": 40}, "in_r²SCAN_without_spin": {"density_g_cm3": 13.24, "one_cell's_rough_bulk_modulus_GPa": 230, "states_at_the_Fermi_level_per_eV_and_atom": 0.48, "mean_Bader_charges_e": {"N": -1.59, "Ru": -0.57, "Ta": 1.68}}}, "over_the_voids": {"solution_energy_eV": {"count": 6, "mean": {"PBEsol": 0.52, "RPBE": 0.63}, "r²SCAN's_range": [-0.78], "r²SCAN's_standard_error": 0.44, "methods'_agreement_beyond_0.05_eV": {"on_each_member's_sign": {"agree": 5, "disagree": 1}, "on_each_pair's_order": {"agree": 14, "disagree": 1}}}, "barrier_eV": {"count": 6, "mean": {"r²SCAN": 1.77, "PBEsol": 1.72, "RPBE": 1.61}, "r²SCAN's_standard_error": 0.12, "methods'_agreement_beyond_0.05_eV": {"on_each_member's_sign": {"agree": 6, "disagree": 0}, "on_each_pair's_order": {"agree": 9, "disagree": 4, "too_close_to_tell": 2}}}, "top_over_the_element_eV": {"count": 6, "mean": {"r²SCAN": 2.28, "PBEsol": 2.24, "RPBE": 2.24}, "r²SCAN's_range": [1.21], "r²SCAN's_standard_error": 0.33, "methods'_agreement_beyond_0.05_eV": {"on_each_member's_sign": {"agree": 6, "disagree": 0}, "on_each_pair's_order": {"agree": 14, "disagree": 0, "too_close_to_tell": 1}}}}, "voids": [{"cell": 1, "barrier_eV": {"PBEsol": 1.85, "RPBE": 1.93}, "end_over_start_eV": {"PBEsol": 1.22, "RPBE": 1.29}, "log10_of_the_hop's_rate_per_s": {"100 °C": {"r²SCAN": -14.3, "PBEsol": -12.0, "RPBE": -13.2, "spread": 2.3}, "400 °C": {"r²SCAN": -1.9, "PBEsol": -0.7, "RPBE": -1.3, "spread": 1.2}}, "host_settled_in_another_run_by_eV": {"r²SCAN": 0.14}, "in_r²SCAN": {"start's_distance_from_the_void_Å": 0.5, "at_the_start": {"neighbours": {"N": {"count": 3, "shortest_Å": 2.03, "mean_Å": 2.18}, "Ru": {"count": 5, "shortest_Å": 2.45, "mean_Å": 2.82}, "Ta": {"count": 5, "shortest_Å": 2.8, "mean_Å": 3.05}}, "charge_e": 1.64, "volume_Å³": 4.8, "moment_μB": 0.0}, "host_atoms_displaced_over_1_Å_at_the_start": {"N": 1}, "rise_in_the_cell's_pressure_on_insertion_GPa": 4.26, "estimated_change_at_a_relaxed_volume_eV": {"solution_energy": -0.31, "barrier": 0.13}, "at_the_top": {"neighbours": {"N": {"count": 3, "shortest_Å": 2.0, "mean_Å": 2.18}, "Ru": {"count": 2, "shortest_Å": 2.39, "mean_Å": 2.46}, "Ta": {"count": 5, "shortest_Å": 2.6, "mean_Å": 2.94}}, "charge_e": 1.63, "volume_Å³": 4.8, "moment_μB": 0.0, "cell's_moment_μB": 0.5}, "moving_most_across_the_top": "the guest", "at_the_end": {"neighbours": {"N": {"count": 4, "shortest_Å": 1.95, "mean_Å": 2.09}, "Ru": {"count": 2, "shortest_Å": 2.41, "mean_Å": 2.53}, "Ta": {"count": 7, "shortest_Å": 2.57, "mean_Å": 2.97}}, "charge_e": 1.65, "volume_Å³": 4.3, "moment_μB": 0.0}, "jump_Å": 2.16, "neighbours_left_behind": 7, "other_atoms_that_moved_over_1_Å": ["N 1.3"], "band": [[0.0, 0.0], [0.0, 0.22], [0.1, 0.25], [0.2, 0.18], [0.3, 0.33], [0.4, 0.83], [0.8, 1.67], [1.3, 2.12], [1.9, 1.52], [2.2, 1.14]], "other_bands'_tops_eV": ["2.13", "2.55 (unfinished)", "5.76 (unfinished)", "2.52 (unfinished)"], "moved_with_spin": false, "rise_in_the_cell's_pressure_from_start_to_top_GPa": -0.95}}, {"cell": 1, "solution_energy_eV": {"r²SCAN": 1.32, "PBEsol": 1.84, "RPBE": 1.35}, "barrier_eV": {"r²SCAN": 1.51, "PBEsol": 1.05, "RPBE": 1.31}, "top_over_the_element_eV": {"r²SCAN": 2.83, "PBEsol": 2.89, "RPBE": 2.66}, "end_over_start_eV": {"r²SCAN": 1.24, "PBEsol": 1.1, "RPBE": 0.99}, "log10_of_the_hop's_rate_per_s": {"100 °C": {"r²SCAN": -7.5, "PBEsol": -1.3, "RPBE": -4.8, "spread": 6.2}, "400 °C": {"r²SCAN": 1.8, "PBEsol": 5.3, "RPBE": 3.4, "spread": 3.5}}, "host_settled_in_another_run_by_eV": {"r²SCAN": 0.14}, "in_r²SCAN": {"start's_distance_from_the_void_Å": 1.3, "at_the_start": {"neighbours": {"N": {"count": 4, "shortest_Å": 2.03, "mean_Å": 2.25}, "Ru": {"count": 1, "shortest_Å": 2.66, "mean_Å": 2.66}, "Ta": {"count": 10, "shortest_Å": 2.79, "mean_Å": 3.15}}, "charge_e": 1.65, "volume_Å³": 5.0, "moment_μB": 0.0}, "host_atoms_displaced_over_1_Å_at_the_start": {"N": 1, "Ru": 2, "Ta": 1}, "rise_in_the_cell's_pressure_on_insertion_GPa": 4.95, "estimated_change_at_a_relaxed_volume_eV": {"solution_energy": -0.42, "barrier": 0.15}, "at_the_top": {"neighbours": {"N": {"count": 4, "shortest_Å": 2.04, "mean_Å": 2.31}, "Ru": {"count": 1, "shortest_Å": 2.77, "mean_Å": 2.77}, "Ta": {"count": 7, "shortest_Å": 2.68, "mean_Å": 2.99}}, "charge_e": 1.63, "volume_Å³": 5.3, "moment_μB": 0.0, "atoms_near": "N 1.55 -1.05 -0.82; N 1.52 1.51 0.12; N -1.16 0.13 2.22; N 1.30 -0.39 2.13; Ta 0.00 -2.33 -1.33; Ta 0.39 1.73 2.02; Ta -2.40 0.96 0.82; Ru -2.40 -1.28 -0.51; Ta 2.87 -0.10 0.56; N 0.42 -2.83 0.61; N -0.74 1.93 -2.15; N -0.23 -0.87 -2.87; Ta 0.55 3.05 -0.86; Ta 1.93 -0.05 -2.59; Ta -1.24 -2.74 1.72"}, "moving_most_across_the_top": "the guest", "at_the_end": {"neighbours": {"N": {"count": 4, "shortest_Å": 2.04, "mean_Å": 2.07}, "Ru": {"count": 1, "shortest_Å": 2.82, "mean_Å": 2.82}, "Ta": {"count": 7, "shortest_Å": 2.69, "mean_Å": 2.96}}, "charge_e": 1.67, "volume_Å³": 4.7, "moment_μB": 0.0}, "jump_Å": 2.25, "neighbours_left_behind": 8, "other_atoms_that_moved_over_1_Å": ["Ta 1.5", "Ta 1.2", "Ta 1.1", "Ru 1.0"], "band": [[0.0, 0.0], [0.1, 0.14], [0.1, 0.39], [0.3, 0.92], [1.1, 1.5], [1.9, 1.2], [2.0, 1.13], [2.1, 1.09], [2.2, 1.34], [2.3, 1.31], [2.2, 1.24]], "band's_warnings": ["neb_end_point"], "other_bands'_tops_eV": ["1.50", "3.34 (unfinished)", "3.93 (unfinished)"], "moved_with_spin": false, "rise_in_the_cell's_pressure_from_start_to_top_GPa": -0.94}}, {"cell": 2, "solution_energy_eV": {"r²SCAN": -0.78, "PBEsol": -1.09, "RPBE": -0.59}, "barrier_eV": {"r²SCAN": 1.99, "PBEsol": 2.06, "RPBE": 1.87}, "top_over_the_element_eV": {"r²SCAN": 1.21, "PBEsol": 0.97, "RPBE": 1.28}, "end_over_start_eV": {"r²SCAN": 1.67, "PBEsol": 1.78, "RPBE": 1.64}, "log10_of_the_hop's_rate_per_s": {"100 °C": {"r²SCAN": -13.9, "PBEsol": -15.0, "RPBE": -12.4, "spread": 2.6}, "400 °C": {"r²SCAN": -1.7, "PBEsol": -2.3, "RPBE": -0.9, "spread": 1.4}}, "in_r²SCAN": {"start's_distance_from_the_void_Å": 0.4, "at_the_start": {"neighbours": {"N": {"count": 4, "shortest_Å": 2.14, "mean_Å": 2.18}, "Ta": {"count": 8, "shortest_Å": 2.93, "mean_Å": 3.13}}, "charge_e": 1.7, "volume_Å³": 5.6, "moment_μB": 0.0}, "host_atoms_displaced_over_1_Å_at_the_start": {}, "rise_in_the_cell's_pressure_on_insertion_GPa": 0.16, "estimated_change_at_a_relaxed_volume_eV": {"solution_energy": 0.0, "barrier": -0.05}, "at_the_top": {"neighbours": {"N": {"count": 4, "shortest_Å": 2.07, "mean_Å": 2.18}, "Ta": {"count": 6, "shortest_Å": 2.97, "mean_Å": 3.2}}, "charge_e": 1.72, "volume_Å³": 5.5, "moment_μB": 0.0}, "moving_most_across_the_top": "Ta, 3.3 Å from the guest", "at_the_end": {"neighbours": {"N": {"count": 5, "shortest_Å": 2.01, "mean_Å": 2.25}, "Ru": {"count": 1, "shortest_Å": 3.05, "mean_Å": 3.05}, "Ta": {"count": 7, "shortest_Å": 2.9, "mean_Å": 3.2}}, "charge_e": 1.72, "volume_Å³": 5.4, "moment_μB": 0.0}, "jump_Å": 2.42, "neighbours_left_behind": 8, "other_atoms_that_moved_over_1_Å": ["Ta 2.7"], "band": [[0.0, 0.0], [0.2, 0.11], [0.2, 0.56], [0.5, 0.66], [0.7, 0.79], [0.9, 1.7], [1.0, 2.02], [1.1, 1.63], [1.3, 1.72], [2.4, 1.73]], "band's_warnings": ["neb_end_point"], "other_bands'_tops_eV": ["3.90", "4.07", "0.92 (to no well)", "1.05 (to no well)", "1.05 (to no well)"], "proposed_paths_that_gave_no_band": 1, "moved_with_spin": false, "rise_in_the_cell's_pressure_from_start_to_top_GPa": 1.47}}, {"cell": 2, "solution_energy_eV": {"r²SCAN": -0.16, "PBEsol": -0.22, "RPBE": 0.17}, "barrier_eV": {"r²SCAN": 1.91, "PBEsol": 1.87, "RPBE": 1.72}, "top_over_the_element_eV": {"r²SCAN": 1.75, "PBEsol": 1.65, "RPBE": 1.89}, "end_over_start_eV": {"r²SCAN": 1.56, "PBEsol": 1.54, "RPBE": 1.31}, "log10_of_the_hop's_rate_per_s": {"100 °C": {"r²SCAN": -12.9, "PBEsol": -12.4, "RPBE": -10.3, "spread": 2.6}, "400 °C": {"r²SCAN": -1.1, "PBEsol": -0.9, "RPBE": 0.3, "spread": 1.4}}, "in_r²SCAN": {"start's_distance_from_the_void_Å": 0.7, "at_the_start": {"neighbours": {"N": {"count": 5, "shortest_Å": 2.05, "mean_Å": 2.11}, "Ta": {"count": 8, "shortest_Å": 2.66, "mean_Å": 3.04}}, "charge_e": 1.69, "volume_Å³": 4.6, "moment_μB": 0.0, "atoms_near": "N -1.66 0.92 -0.78; N 0.59 -1.71 1.06; N 1.05 1.64 0.83; N 0.19 -0.75 -1.99; N -1.16 0.34 1.81; Ta -1.09 2.32 0.71; Ta 1.40 -2.12 -0.95; Ta 2.51 0.11 1.39; Ta -1.81 -0.92 -2.18; Ta -2.88 -0.21 0.79; Ta -0.32 -1.20 2.85; N 2.41 1.32 -1.53; Ta 1.50 0.44 -3.13; Ta 1.76 2.99 -0.59; Ta -0.74 -3.43 0.68"}, "host_atoms_displaced_over_1_Å_at_the_start": {}, "rise_in_the_cell's_pressure_on_insertion_GPa": 0.9, "estimated_change_at_a_relaxed_volume_eV": {"solution_energy": -0.02, "barrier": -0.06}, "at_the_top": {"neighbours": {"N": {"count": 5, "shortest_Å": 2.11, "mean_Å": 2.18}, "Ru": {"count": 2, "shortest_Å": 2.99, "mean_Å": 3.13}, "Ta": {"count": 7, "shortest_Å": 2.72, "mean_Å": 2.98}}, "charge_e": 1.69, "volume_Å³": 4.8, "moment_μB": 0.0, "atoms_near": "N 0.21 -2.10 -0.05; N -0.21 1.73 1.30; N -1.86 -0.47 1.06; N 2.20 0.02 0.21; N -0.17 1.70 -1.42; Ta 1.89 -1.51 -1.25; Ta -2.62 0.68 -0.50; Ta 1.86 1.52 1.56; Ru 2.05 1.40 -1.67; Ta -1.79 -2.41 -0.05; Ta -1.10 0.55 2.76; Ta 0.02 3.15 -0.10; N 1.11 0.25 3.00; Ru -1.88 -1.02 -2.47; Ta -0.18 0.82 -3.21"}, "moving_most_across_the_top": "N, 2.2 Å from the guest", "at_the_end": {"neighbours": {"N": {"count": 3, "shortest_Å": 2.09, "mean_Å": 2.2}, "Ru": {"count": 2, "shortest_Å": 2.78, "mean_Å": 2.92}, "Ta": {"count": 7, "shortest_Å": 2.68, "mean_Å": 3.01}}, "charge_e": 1.64, "volume_Å³": 5.2, "moment_μB": 0.0}, "jump_Å": 2.79, "neighbours_left_behind": 7, "other_atoms_that_moved_over_1_Å": ["N 1.9", "Ta 1.4"], "band": [[0.0, 0.0], [0.8, 0.11], [0.8, 0.7], [0.9, 0.63], [1.1, 0.88], [1.5, 1.44], [2.1, 1.86], [2.5, 2.0], [2.7, 1.74], [2.8, 1.59], [2.8, 1.5]], "other_bands'_tops_eV": ["2.66 (unfinished)", "2.81 (unfinished)", "3.15 (unfinished)", "4.00 (unfinished)"], "moved_with_spin": false, "rise_in_the_cell's_pressure_from_start_to_top_GPa": 1.01}}, {"cell": 3, "solution_energy_eV": {"r²SCAN": 0.1, "PBEsol": 0.12, "RPBE": 0.45}, "barrier_eV": {"r²SCAN": 1.93, "PBEsol": 2.08, "RPBE": 1.51}, "top_over_the_element_eV": {"r²SCAN": 2.03, "PBEsol": 2.2, "RPBE": 1.96}, "end_over_start_eV": {"r²SCAN": 1.61, "PBEsol": 1.91}, "log10_of_the_hop's_rate_per_s": {"100 °C": {"r²SCAN": -13.2, "PBEsol": -15.2, "RPBE": -7.5, "spread": 7.7}, "400 °C": {"r²SCAN": -1.3, "PBEsol": -2.4, "RPBE": 1.8, "spread": 4.2}}, "in_r²SCAN": {"start's_distance_from_the_void_Å": 0.4, "at_the_start": {"neighbours": {"N": {"count": 5, "shortest_Å": 1.97, "mean_Å": 2.1}, "Ru": {"count": 1, "shortest_Å": 3.26, "mean_Å": 3.26}, "Ta": {"count": 8, "shortest_Å": 2.68, "mean_Å": 2.99}}, "charge_e": 1.7, "volume_Å³": 4.4, "moment_μB": 0.0}, "host_atoms_displaced_over_1_Å_at_the_start": {}, "rise_in_the_cell's_pressure_on_insertion_GPa": 1.22, "estimated_change_at_a_relaxed_volume_eV": {"solution_energy": -0.03, "barrier": -0.21}, "at_the_top": {"neighbours": {"N": {"count": 2, "shortest_Å": 1.97, "mean_Å": 2.01}, "Ru": {"count": 4, "shortest_Å": 2.71, "mean_Å": 2.93}, "Ta": {"count": 5, "shortest_Å": 2.63, "mean_Å": 2.96}}, "charge_e": 1.63, "volume_Å³": 5.1, "moment_μB": 0.0}, "moving_most_across_the_top": "the guest", "at_the_end": {"neighbours": {"N": {"count": 2, "shortest_Å": 1.96, "mean_Å": 2.03}, "Ru": {"count": 5, "shortest_Å": 2.58, "mean_Å": 2.71}, "Ta": {"count": 3, "shortest_Å": 2.57, "mean_Å": 2.8}}, "charge_e": 1.61, "volume_Å³": 4.7, "moment_μB": 0.0}, "jump_Å": 2.65, "neighbours_left_behind": 9, "other_atoms_that_moved_over_1_Å": ["Ta 2.0", "Ru 1.7", "Ta 1.0"], "band": [[0.0, 0.0], [0.0, 0.84], [0.1, 0.55], [0.3, 1.06], [0.8, 1.22], [1.9, 1.76], [2.6, 1.57]], "other_bands'_tops_eV": ["2.24", "2.31", "2.31", "2.23 (to no well)"], "moved_with_spin": false, "rise_in_the_cell's_pressure_from_start_to_top_GPa": 2.28}}, {"cell": 3, "took_the_site_of_a_host_atom": "Ta", "barrier_eV": {"PBEsol": 1.44, "RPBE": 1.31}, "end_over_start_eV": {"PBEsol": 0.72, "RPBE": 0.66}, "log10_of_the_hop's_rate_per_s": {"100 °C": {"r²SCAN": -4.3, "PBEsol": -6.6, "RPBE": -4.8, "spread": 2.3}, "400 °C": {"r²SCAN": 3.6, "PBEsol": 2.4, "RPBE": 3.4, "spread": 1.2}}, "in_r²SCAN": {"start's_distance_from_the_void_Å": 1.6, "at_the_start": {"neighbours": {"N": {"count": 1, "shortest_Å": 2.13, "mean_Å": 2.13}, "Ru": {"count": 5, "shortest_Å": 2.49, "mean_Å": 2.69}, "Ta": {"count": 5, "shortest_Å": 2.58, "mean_Å": 2.91}}, "charge_e": 1.58, "volume_Å³": 4.8, "moment_μB": 0.0, "atoms_near": "N -2.05 0.57 -0.12; Ru 0.43 -1.62 1.85; Ta -1.24 1.02 -2.02; Ru 1.60 -1.91 -0.79; Ru 0.79 2.56 -0.01; N 1.35 1.62 1.76; Ru 1.72 0.60 -2.05; Ta -1.98 -0.67 1.81; Ta 2.70 0.40 0.50; Ru -0.40 -1.41 -2.50; Ta -0.93 -2.98 0.04; Ta -2.11 2.44 0.80; N -2.67 -2.05 0.30; N -1.07 3.13 -0.86; N -2.05 1.32 2.60"}, "host_atoms_displaced_over_1_Å_at_the_start": {"N": 1, "Ru": 1, "Ta": 1}, "rise_in_the_cell's_pressure_on_insertion_GPa": 2.85, "estimated_change_at_a_relaxed_volume_eV": {"solution_energy": -0.16, "barrier": 0.04}, "at_the_top": {"neighbours": {"N": {"count": 3, "shortest_Å": 1.97, "mean_Å": 2.2}, "Ru": {"count": 2, "shortest_Å": 2.42, "mean_Å": 2.46}, "Ta": {"count": 6, "shortest_Å": 2.55, "mean_Å": 2.74}}, "charge_e": 1.58, "volume_Å³": 4.4, "moment_μB": 0.0}, "moving_most_across_the_top": "N, 4.2 Å from the guest", "at_the_end": {"neighbours": {"N": {"count": 3, "shortest_Å": 1.95, "mean_Å": 2.17}, "Ru": {"count": 3, "shortest_Å": 2.35, "mean_Å": 2.67}, "Ta": {"count": 7, "shortest_Å": 2.53, "mean_Å": 2.85}}, "charge_e": 1.59, "volume_Å³": 4.3, "moment_μB": 0.0}, "jump_Å": 2.08, "neighbours_left_behind": 5, "other_atoms_that_moved_over_1_Å": ["Ta 1.8", "N 1.2", "Ru 1.0"], "band": [[0.0, 0.0], [0.4, 0.24], [0.7, 0.53], [1.2, 0.91], [1.4, 1.39], [1.6, 1.2], [1.8, 1.12], [2.1, 0.84]], "other_bands'_tops_eV": ["1.39", "1.39", "1.46", "2.60 (unfinished)", "2.68 (unfinished)"], "moved_with_spin": false, "rise_in_the_cell's_pressure_from_start_to_top_GPa": -0.39}}], "run_times": ["a search for paths on the learned potential PET-MAD-S 1.6 (109 atoms): 3,175 s on 16 vCPUs (Intel Xeon).", "r²SCAN relaxations and elastic bands in our DFT code, for a guest in a void, 17 runs (109 atoms): 59 to 178 s each on one H100.", "searches for saddles and their ends with a learned potential, and not DFT, 8 runs (109 atoms): 73 to 199 s each on one shared H100.", "searches for lower electronic states, and single points in r²SCAN, PBEsol and RPBE, in our DFT code, 7 runs (108 to 109 atoms): 48 to 160 s each on one H100.", "a search for paths on the learned potential PET-MAD-S 1.6, 3 runs (109 atoms): 1,352 to 2,492 s each on 4 vCPUs (AMD EPYC).", "r²SCAN relaxation of an element's crystal in our DFT code (2 atoms): 7 s on 8 vCPUs (AMD EPYC).", "PBEsol relaxation of an element's crystal in our DFT code (2 atoms): 6 s on 8 vCPUs (AMD EPYC).", "RPBE relaxation of an element's crystal in our DFT code (2 atoms): 7 s on 8 vCPUs (AMD EPYC).", "searches for lower electronic states, and single points in r²SCAN, PBEsol and RPBE, in our DFT code, 2 runs (108 atoms): 45 to 55 s each on one H200."]}